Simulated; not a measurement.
{"film": "organosilicate glass (SiCOH) with CH₂ as a quarter of its bridges", "guest": "Hf", "method": "Plane-wave PAW DFT in our DFT code, at Γ, in fixed periodic cells with one added atom of the guest. Many starts were proposed by a learned potential, and r²SCAN found every structure here, with a cutoff of 330 eV, coarse grids and a held total spin. Energies are single points at those structures, with a free spin and the program's search for lower electronic states, in r²SCAN, r²SCAN+rVV10 and PBEsol at 570 eV, and in HSE06 and DD-PBE0 at 510 eV. (The cutoffs are smooth, and the program's warnings quote their upper ends, 10% higher.) Another method may prefer another site, spin or path than r²SCAN's. DD-PBE0 is PBE0 with 1/ε∞ of exact exchange, here 0.44. A full shell with a wide gap was tested for a magnetic state only in r²SCAN. There is no spin–orbit coupling, and no thermal or zero-point term. A cell's highest filled and lowest empty Kohn–Sham levels are given where they lie at the guest, shifted for its images, which can put them outside the gap.", "cells": "The film is modelled by 5 periodic cells, with no surface, which were chosen from 12 for a low energy and a wide gap. Each was built from chosen groups, with no dangling bond, by Wooten, Winer and Weaire's bond switching on our own rough springs, at a chosen 1.75 g/cm³, so its chemistry is assumed, and a deposited film has more defects. The learned potential PET-MAD-S 1.6 then relaxed each, with or without a brief anneal, and kept whichever of 50 or more local disturbances lowered it, and r²SCAN+rVV10 relaxed it to zero stress. This record uses 3 of them.", "check_against_measurements": "We found no measured energy of solution or charge level to check these against. Ten ions' bonds in silica, two silicate glasses and As₂Se₃ were a mean of 3.7% from those in X-ray absorption, and mostly too long, which missed our mark of 3%. The measured ions have compensating charges nearby, which these lack, and six are in a glass of another composition.", "known_errors": "Cells scatter by a median 0.14 eV, and in 10 trials another seed's first search moved the stablest energy by a mean of 0.15 eV (each about 6% of a typical one), and at worst by 0.65 eV. In cells four times as large, 9 energies at charge +1 moved by a mean of 0.02 eV (about 1%), 16 at +2 by 0.10 eV (2%), and 10 at higher charges by 0.25 eV (5%), and at worst by 0.53 eV. About a tenth of charged sites have a potential that is centred away from the guest, and can be further off. VASP's r²SCAN, at the same structures, differed from 21 energies of solution by a mean of 0.04 eV (1.5%). A search twice as hard found a site over 0.1 eV lower for 16 of 81 charges, and ended that much higher for 3. Real films have rarer and deeper sites, and other defects, than a few small cells do, and their density may differ.", "film_alone": {"atoms_in_a_cell": {"Si": 32, "C": 16, "O": 48, "H": 32}, "density_g_per_cm3": 1.85, "r²SCAN_permittivity_at_Γ_as_a_median_of_three_cells": {"static": 3.51, "optical": 2.25}, "gap_at_Γ_eV": {"r²SCAN": 5.6, "r²SCAN+rVV10": 5.43, "PBEsol": 5.04, "HSE06": 6.34, "DD-PBE0": 8.67}}, "definitions": "An energy of solution is that of moving one atom from its own crystal (hcp Hf, relaxed in each semilocal method on a dense mesh), or from the vacuum, to the lowest site found in a cell. Any electrons go to or from the middle of that method's gap. A real contact sets another Fermi level, and each eV higher adds the charge × 1 eV, so a negative energy needn't mean that the metal dissolves. A charge is the whole cell's, and needn't be the guest's oxidation state. Its images are corrected by Kumagai and Oba's scheme. Charges from 0 to +3 were tried. A learned potential relaxed over 100 starts in a cell, in its voids and its bonds, and at each charge r²SCAN relaxed the lowest few and some others. The guest replaces no atom, so a slow reaction with the film could end lower. A charge has values only if r²SCAN leaves no loose electron, hole or spin in the film in at least half of the cells, though the film's own bonds may take up or give a pair of electrons. A level under 0 or over the gap lies in a band. Two of the film's atoms count as bonded up to 0.33 Å over their covalent radii's sum, unless both are Si, Ge, B or P and they share two or more N, O or C neighbours. A bond is listed as broken or made only if their distance also changes by over 0.5 Å, and a metal's contacts with metals, Si or Ge aren't listed.", "stablest_charge_at_mid-gap": {"r²SCAN": "0", "r²SCAN+rVV10": "0", "PBEsol": "0", "HSE06": "0", "DD-PBE0": "0"}, "its_mean_energy_of_solution_eV": {"from_its_crystal": {"r²SCAN": 1.55, "r²SCAN+rVV10": 1.47, "PBEsol": 1.8}, "from_the_free_atom": {"r²SCAN": -4.81, "r²SCAN+rVV10": -5.22, "PBEsol": -5.26, "HSE06": -4.29, "DD-PBE0": -4.24}}, "references'_moments_μB": {"the_free_atom": 2.0}, "mean_charge_levels_over_the_valence_edge_eV": {"r²SCAN": {"+3/+2": -0.52, "+2/0": 2.07}, "r²SCAN+rVV10": {"+3/+2": -0.52, "+2/0": 2.07}, "PBEsol": {"+3/+2": -0.72, "+2/0": 1.93}, "HSE06": {"+3/+2": 0.1, "+2/0": 2.71}, "DD-PBE0": {"+3/+2": 1.49, "+2/0": 4.05}}, "methods_agree_on": {"the_stablest_charge": true, "the_sign_from_its_crystal": true, "the_sign_from_the_free_atom": true}, "by_charge": {"0": {"mean_from_its_crystal_eV": {"r²SCAN": 1.55, "r²SCAN+rVV10": 1.47, "PBEsol": 1.8}, "mean_from_the_free_atom_eV": {"r²SCAN": -4.81, "r²SCAN+rVV10": -5.22, "PBEsol": -5.26, "HSE06": -4.29, "DD-PBE0": -4.24}, "r²SCAN_lowest_sites": {"cell 1": {"from_its_crystal_eV": 1.5, "film's_bonds_changed": {"broken": {"Si–O": 3, "C–H": 2}, "made": {"Si–C": 1, "Si–H": 1, "C–H": 1}}, "neighbours_Å": "O 1.92, O 1.92, O 1.94, O 2.10", "guest's_Bader_charge_e": 2.56, "cell's_moment_μB": 0, "highest_filled_level": {"over_the_film's_valence_edge_eV": 1.54, "share_on_the_guest": 0.1}, "lowest_empty_level": {"over_the_film's_valence_edge_eV": 5.37, "share_on_the_guest": 0.37}, "atoms_within_3.6_Å_of_the_guest_xyz": "O -1.09 0.43 1.52; O 0.13 -1.91 0.05; O -1.30 0.60 -1.30; O 1.34 1.61 -0.16; Si 2.39 0.67 1.04; Si -1.05 -0.43 2.89; O 1.35 -1.49 -2.45; Si -0.02 -2.88 1.35; O -0.78 -1.98 2.51; Si -2.08 0.02 -2.56; H -1.15 3.18 0.43; Si 1.18 3.26 -0.35"}, "cell 2": {"from_its_crystal_eV": 1.69, "film's_bonds_changed": {"broken": {"C–H": 2}}, "neighbours_Å": "H 1.82, H 1.82, C 2.21, O 2.27, C 2.27", "guest's_Bader_charge_e": 2.27, "cell's_moment_μB": 0, "highest_filled_level": {"over_the_film's_valence_edge_eV": 0.69, "share_on_the_guest": 0.1}, "lowest_empty_level": {"over_the_film's_valence_edge_eV": 4.85, "share_on_the_guest": 0.5}, "atoms_within_3.6_Å_of_the_guest_xyz": "H -0.78 -1.16 1.17; H 1.65 0.51 0.60; C 0.23 -1.90 -1.09; O -1.68 0.96 1.18; C -0.66 1.91 -1.03; H 0.39 -2.44 -0.14; H 0.35 2.34 -0.93; O 0.17 0.53 2.93; Si -1.83 2.41 0.28; Si -1.46 0.62 2.77; O -2.42 -1.26 -1.69; O 2.72 -0.82 -1.64; H 0.53 0.31 -3.24; Si -1.34 -2.53 -1.75; Si 1.78 -2.11 -1.99"}, "cell 3": {"from_its_crystal_eV": 1.46, "film's_bonds_changed": {"broken": {"Si–O": 1, "C–H": 2}, "made": {"Si–H": 1}}, "neighbours_Å": "H 1.83, O 2.02, H 2.16, C 2.25, O 2.31, O 2.41, C 2.42", "guest's_Bader_charge_e": 2.4, "cell's_moment_μB": 0, "highest_filled_level": {"over_the_film's_valence_edge_eV": 1.14, "share_on_the_guest": 0.07}, "lowest_empty_level": {"over_the_film's_valence_edge_eV": 5.28, "share_on_the_guest": 0.44}, "atoms_within_3.6_Å_of_the_guest_xyz": "H -1.36 1.02 -0.67; O 1.18 0.23 1.63; H 1.87 -1.05 -0.24; C -1.18 -1.89 0.30; O -0.10 -1.15 -2.00; O -1.09 1.11 1.84; C 1.52 1.33 -1.34; H -2.08 -1.28 0.49; H 1.66 2.16 -0.63; Si 2.65 -0.04 -1.10; Si 0.32 0.95 2.75; Si -1.22 -2.35 -1.46; Si 1.01 -0.99 -3.22"}}}, "+1": {"mean_from_its_crystal_eV": {"r²SCAN": 2.45, "r²SCAN+rVV10": 2.29, "PBEsol": 2.72}, "mean_from_the_free_atom_eV": {"r²SCAN": -3.91, "r²SCAN+rVV10": -4.4, "PBEsol": -4.34, "HSE06": -3.64, "DD-PBE0": -3.9}, "r²SCAN_lowest_sites": {"cell 1": {"from_its_crystal_eV": 2.29, "charge_correction_in_that_eV": 0.43, "film's_bonds_changed": {"broken": {"C–H": 1}}, "neighbours_Å": "H 1.84, O 2.11, O 2.28, C 2.29, O 2.37, O 2.44", "guest's_Bader_charge_e": 1.97, "cell's_moment_μB": 1.0, "guest's_Hirshfeld_moment_μB": 0.77, "highest_filled_level": {"over_the_film's_valence_edge_eV": 2.67, "share_on_the_guest": 0.65}, "lowest_empty_level": {"over_the_film's_valence_edge_eV": 4.06, "share_on_the_guest": 0.59}, "atoms_within_3.6_Å_of_the_guest_xyz": "H -0.61 -1.63 -0.60; O -0.18 -0.29 2.08; O -0.13 0.42 -2.24; C 2.01 -0.50 -0.96; O 1.67 1.41 0.90; O -2.30 -0.24 0.80; H 2.41 -1.47 -0.65; Si 1.26 -0.54 -2.57; Si -1.84 -0.14 2.39; Si 2.92 0.84 -0.14; Si 0.97 -0.54 3.34"}, "cell 2": {"from_its_crystal_eV": 2.67, "charge_correction_in_that_eV": 0.48, "film's_bonds_changed": {"broken": {"C–H": 1}}, "neighbours_Å": "H 1.82, C 2.22, O 2.25, O 2.29, O 2.48, O 2.59, O 2.96", "guest's_Bader_charge_e": 1.98, "cell's_moment_μB": 1.0, "guest's_Hirshfeld_moment_μB": 0.74, "highest_filled_level": {"over_the_film's_valence_edge_eV": 2.01, "share_on_the_guest": 0.65}, "lowest_empty_level": {"over_the_film's_valence_edge_eV": 3.64, "share_on_the_guest": 0.6}, "atoms_within_3.6_Å_of_the_guest_xyz": "H -0.68 1.68 -0.13; C -1.89 -0.85 -0.80; O 2.01 -1.00 -0.18; O 0.98 0.93 1.85; O -0.53 -2.16 1.09; O 2.09 1.50 -0.29; H -2.80 -0.28 -0.62; O 0.10 -1.77 -2.38; Si -1.75 -2.49 -0.03; Si -1.37 -0.96 -2.54; Si 1.86 2.21 1.20; Si 3.10 0.23 -0.57; Si 0.46 0.37 3.32; O -0.97 0.48 -3.19; Si 0.47 -2.59 2.33; O 0.65 -1.24 3.23; Si 2.38 -2.62 0.10"}, "cell 3": {"from_its_crystal_eV": 2.38, "charge_correction_in_that_eV": 0.47, "film's_bonds_changed": {"broken": {"Si–O": 1, "C–H": 1}, "made": {"Si–H": 1}}, "neighbours_Å": "H 1.95, O 1.98, C 2.19, O 2.23, H 2.26, O 2.39", "guest's_Bader_charge_e": 2.09, "cell's_moment_μB": 1.0, "guest's_Hirshfeld_moment_μB": 0.66, "highest_filled_level": {"over_the_film's_valence_edge_eV": 1.61, "share_on_the_guest": 0.48}, "lowest_empty_level": {"over_the_film's_valence_edge_eV": 3.24, "share_on_the_guest": 0.37}, "atoms_within_3.6_Å_of_the_guest_xyz": "H 1.75 -0.79 -0.38; O 1.13 0.36 1.59; C -1.49 -1.60 0.18; O -0.27 -0.80 -2.06; H 0.62 1.98 -0.90; O -1.15 1.32 1.62; H -2.42 -1.04 0.36; Si 2.52 0.26 -1.26; C 1.54 1.83 -1.54; Si 0.22 1.19 2.61; Si -1.45 -2.05 -1.59; Si -1.39 -2.79 1.58; Si 0.80 -0.69 -3.36; O -0.90 -1.90 2.85"}}}, "+2": {"mean_from_its_crystal_eV": {"r²SCAN": 3.01, "r²SCAN+rVV10": 2.75, "PBEsol": 2.98}, "mean_from_the_free_atom_eV": {"r²SCAN": -3.35, "r²SCAN+rVV10": -3.93, "PBEsol": -4.08, "HSE06": -3.36, "DD-PBE0": -3.66}, "r²SCAN_lowest_sites": {"cell 1": {"from_its_crystal_eV": 2.81, "charge_correction_in_that_eV": 1.74, "film's_bonds_changed": {"broken": {"C–H": 1}}, "neighbours_Å": "H 1.79, O 2.08, O 2.15, C 2.22, O 2.24, O 2.35", "guest's_Bader_charge_e": 2.44, "cell's_moment_μB": 0, "lowest_empty_level": {"over_the_film's_valence_edge_eV": 2.0, "share_on_the_guest": 0.62}, "atoms_within_3.6_Å_of_the_guest_xyz": "H -0.15 -1.78 -0.12; O -0.19 -0.32 2.05; O -0.31 0.35 -2.10; C 1.94 -0.55 -0.94; O 1.57 1.35 0.85; O -2.23 -0.30 0.67; Si 1.14 -0.60 -2.55; H 2.35 -1.53 -0.68; Si -1.86 -0.23 2.32; Si 2.88 0.81 -0.15; Si 0.94 -0.60 3.34; Si 1.44 2.92 1.49"}, "cell 2": {"from_its_crystal_eV": 3.42, "charge_correction_in_that_eV": 1.82, "film's_bonds_changed": {"broken": {"Si–O": 1}}, "neighbours_Å": "O 1.88, O 2.03, O 2.10, O 2.24, O 2.24, O 2.40, O 2.95", "guest's_Bader_charge_e": 2.72, "cell's_moment_μB": 0, "highest_filled_level": {"over_the_film's_valence_edge_eV": -1.4, "share_on_the_guest": 0.01}, "lowest_empty_level": {"over_the_film's_valence_edge_eV": 2.44, "share_on_the_guest": 0.61}, "atoms_within_3.6_Å_of_the_guest_xyz": "O 0.08 0.22 -1.87; O 1.38 -1.47 0.26; O 1.80 1.04 0.25; O -1.03 0.32 1.96; O -2.22 0.21 -0.22; O -0.95 -2.20 -0.03; O 0.17 2.93 0.32; Si 0.54 -2.90 0.20; Si -2.64 0.43 1.39; Si 3.13 -0.35 0.12; Si 1.79 2.72 0.20; Si -0.82 0.00 -3.21; H 1.76 1.47 2.43; Si -0.09 0.16 3.45; Si -3.19 -0.57 -1.44; O -2.21 -0.65 -2.71; O 3.25 -0.39 -1.49"}, "cell 3": {"from_its_crystal_eV": 2.8, "charge_correction_in_that_eV": 1.76, "film's_bonds_changed": {"broken": {"C–H": 1}}, "neighbours_Å": "H 1.78, O 2.18, C 2.18, O 2.23, O 2.29, O 2.35, O 2.76, O 2.97", "guest's_Bader_charge_e": 2.45, "cell's_moment_μB": 0, "lowest_empty_level": {"over_the_film's_valence_edge_eV": 2.22, "share_on_the_guest": 0.62}, "atoms_within_3.6_Å_of_the_guest_xyz": "H 0.80 1.12 1.13; O 0.89 -1.17 1.61; C -1.48 0.20 1.59; O -0.47 0.38 -2.15; O 1.30 1.57 -1.04; O 0.85 -1.91 -1.08; H -1.40 1.26 1.87; O -1.51 -2.26 -0.45; Si -0.43 -0.85 2.68; O 2.85 -0.84 -0.06; Si 1.03 1.05 -2.63; Si 2.58 -1.10 1.52; Si -0.19 -3.16 -0.77; Si 2.46 -1.58 -1.48; Si 1.75 2.91 -0.14; O -2.90 1.06 -1.56; Si -2.04 0.45 -2.78; O 0.34 3.48 0.42"}}}, "+3": {"mean_from_its_crystal_eV": {"r²SCAN": 6.32, "r²SCAN+rVV10": 5.99, "PBEsol": 6.21}, "mean_from_the_free_atom_eV": {"r²SCAN": -0.04, "r²SCAN+rVV10": -0.69, "PBEsol": -0.85, "HSE06": -0.29, "DD-PBE0": -0.81}, "r²SCAN_lowest_sites": {"cell 1": {"from_its_crystal_eV": 6.13, "charge_correction_in_that_eV": 4.07, "film's_bonds_changed": "none", "neighbours_Å": "O 2.10, O 2.18, O 2.18, O 2.21, O 2.22, O 2.26", "guest's_Bader_charge_e": 2.23, "cell's_moment_μB": 1.0, "guest's_Hirshfeld_moment_μB": 0.72, "highest_filled_level": {"over_the_film's_valence_edge_eV": -0.48, "share_on_the_guest": 0.64}, "lowest_empty_level": {"over_the_film's_valence_edge_eV": 1.35, "share_on_the_guest": 0.62}, "atoms_within_3.6_Å_of_the_guest_xyz": "O 1.59 0.45 -1.29; O -0.94 1.58 -1.17; O -2.18 -0.06 0.14; O 0.42 -0.27 2.15; O 1.28 1.62 0.82; O -0.85 -2.09 -0.05; Si -2.26 -1.60 0.73; Si -2.54 1.42 -0.58; Si 2.22 1.88 -0.56; Si 1.05 1.30 2.47; O 1.58 -2.74 0.38; O -1.86 -1.51 2.27; Si -0.45 -1.41 3.06; Si 0.21 -3.42 -0.15; Si 2.13 -0.33 -2.69; O 1.52 -1.79 -2.68"}, "cell 2": {"from_its_crystal_eV": 7.07, "charge_correction_in_that_eV": 4.0, "film's_bonds_changed": {"broken": {"Si–O": 1}}, "neighbours_Å": "O 1.87, O 2.14, O 2.17, O 2.21, O 2.22, O 2.27, O 2.79", "guest's_Bader_charge_e": 2.73, "cell's_moment_μB": 1.0, "guest's_Hirshfeld_moment_μB": 0.01, "lowest_empty_level": {"over_the_film's_valence_edge_eV": -0.35, "share_on_the_guest": 0.02}, "atoms_within_3.6_Å_of_the_guest_xyz": "O 0.19 0.23 -1.85; O -2.12 0.20 -0.21; O 1.59 -1.47 0.15; O -0.95 0.30 1.98; O 1.99 0.95 0.23; O -0.74 -2.15 -0.05; O 0.30 2.76 0.25; Si -2.56 0.41 1.42; Si 2.95 -0.43 -0.03; Si 0.72 -2.94 0.14; Si -0.69 0.00 -3.23; Si 1.94 2.68 0.17; H 1.90 1.47 2.45; Si 0.04 0.14 3.45; Si -3.08 -0.59 -1.47; O -2.06 -0.66 -2.71"}, "cell 3": {"from_its_crystal_eV": 5.77, "charge_correction_in_that_eV": 3.85, "film's_bonds_changed": "none", "neighbours_Å": "O 2.11, O 2.17, O 2.21, H 2.23, O 2.23, O 2.39", "guest's_Bader_charge_e": 2.25, "cell's_moment_μB": 1.0, "guest's_Hirshfeld_moment_μB": 0.74, "highest_filled_level": {"over_the_film's_valence_edge_eV": -0.52, "share_on_the_guest": 0.65}, "lowest_empty_level": {"over_the_film's_valence_edge_eV": 0.93, "share_on_the_guest": 0.59}, "atoms_within_3.6_Å_of_the_guest_xyz": "O -0.12 0.50 -2.05; O 1.19 -0.51 1.74; O 1.21 -1.68 -0.78; H -0.98 1.48 1.34; O -1.14 -1.91 -0.20; O 1.42 1.80 -0.67; C -1.27 0.76 2.15; Si 0.17 -2.93 -0.46; Si -0.04 -0.43 2.94; Si 1.38 1.32 -2.30; O -2.36 1.42 -1.26; Si -1.71 0.77 -2.61; Si 2.84 -1.31 -1.18; O 3.34 -0.64 0.22; O -3.27 -0.79 0.69; Si 2.90 -0.78 1.76; H -1.32 1.53 2.94; O -0.76 -1.86 2.98"}}}}, "doubts": ["Some of these results are doubtful; see the notes after them."], "notes_on_the_results": {"doubts": ["No lower charge than the stablest was tried.", "At charge +3, the cells' sites rank quite differently in DD-PBE0 than in r²SCAN, so the mean there is probably too high, and its levels unsure."]}, "run_times": ["the guest's starting places, by geometry alone, 3 runs: 10 to 11 s each on 4 vCPUs (AMD EPYC 9755).", "relaxations with a learned potential, and not DFT, 24 runs (129 atoms): 3 to 20 s each on one shared H100.", "relaxations at each charge, in r²SCAN at the searches' cutoff, in our DFT code, 3 runs (129 atoms): 165 to 169 s each on one H100.", "single points in r²SCAN, then r²SCAN+rVV10, then PBEsol, with the search for lower states, in our DFT code, 15 runs (128 to 129 atoms): 62 to 384 s each on 8 vCPUs (AMD EPYC, AMD EPYC 9755).", "single points in HSE06, then DD-PBE0, with the search for lower states, in our DFT code, 3 runs (128 atoms): 14 to 16 s each on one H200.", "relaxations at each charge, in r²SCAN at the searches' cutoff, in our DFT code (129 atoms): 781 s on 4 vCPUs (AMD EPYC 9755).", "single points in HSE06, then DD-PBE0, with the search for lower states, in our DFT code, 8 runs (129 atoms): 24 to 49 s each on one H100.", "relaxations of the film with the guest taken out, in r²SCAN at the searches' cutoff, in our DFT code, 3 runs (128 atoms): 446 to 551 s each on 4 vCPUs (AMD EPYC 9755).", "single points in r²SCAN, with the search for lower states, in our DFT code, 2 runs (128 atoms): 46 to 95 s each on 8 vCPUs (AMD EPYC 9755).", "single points in HSE06, then DD-PBE0, with the search for lower states, in our DFT code, 4 runs (129 atoms): 844 to 1,244 s each on 16 vCPUs (AMD EPYC 9755, Intel Xeon 6975P-C, Intel Xeon Platinum 8488C).", "the free atom in r²SCAN, in our DFT code (1 atoms): 132 s on 8 vCPUs (AMD EPYC).", "the free atom in r²SCAN+rVV10, in our DFT code (1 atoms): 177 s on 8 vCPUs (AMD EPYC).", "the free atom in PBEsol, in our DFT code (1 atoms): 54 s on 8 vCPUs (AMD EPYC).", "the free atom in HSE06, in our DFT code (1 atoms): 108 s on 8 vCPUs (AMD EPYC).", "the free atom in DD-PBE0, in our DFT code (1 atoms): 231 s on 8 vCPUs (AMD EPYC 9755).", "the guest's own crystal, relaxed in r²SCAN, in our DFT code (2 atoms): 23 s on 8 vCPUs (AMD EPYC).", "the guest's own crystal, relaxed in r²SCAN+rVV10, in our DFT code (2 atoms): 26 s on 8 vCPUs (AMD EPYC).", "the guest's own crystal, relaxed in PBEsol, in our DFT code (2 atoms): 13 s on 8 vCPUs (AMD EPYC)."]}